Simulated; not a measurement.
{"formula": "TiIrSe4", "space_group": "C2/m", "property": "optical response and colour of a metal", "method": {"name": "r²SCAN+rVV10", "program": "dft", "known_error": "In our tests on 21 metals, its reflectance near 633 nm missed the measured one by 4 percentage points in the median, but by 19 to 28 in copper, TiN and AuAl₂, and in an earlier test by 38 in VN."}, "notes": ["The spectrum is that of independent particles, without local fields or spin–orbit coupling. The free electrons' damping isn't calculated, but taken as 0.1 eV. The transitions between bands are smeared by 0.1 eV, and their lifetimes, which would smooth peaks and dips, are left out.", "A reflectance is a flat surface's at normal incidence, and the colour is that of its mirror reflection in daylight. They and ε are means over polarisations. The film is free-standing and has that mean ε, and the sunlight is AM1.5G. The sphere is far smaller than the wavelength, and a value for a range is a mean over photon energy. The dip is the lowest clear local minimum from 390 to 750 nm, and its place is only rough.", "Local fields would change ε most for light polarised perpendicular to its layers.", "The lowest plasmon is taken as the first energy at which ε₁ rises through zero with an ε₂ under 2, or under 5 if that zero is sharp. The strongest peak of energy loss can lie far higher. Over 8 eV ε₁ often grazes zero, so the plasmon can be many eV wide, and another zero could have counted. Its energy hasn't been tested against measurement."], "values": {"unscreened_plasma_energy_of_free_electrons_eV": 2.2, "least_unscreened_plasma_energy_over_polarisations_eV": 1.42, "polarisation_of_plasmon_and_onset": "in the direction in which the crystal conducts best", "lowest_plasmon_eV": 21.1, "interband_onset_eV": null, "reflectance_percent": {"450 nm": 38, "550 nm": 36, "633 nm": 42, "650 nm": 43}, "permittivity_at_633_nm": {"ε1": 6.7, "ε2": 13}, "dip_in_reflectance": {"wavelength_nm": 540, "reflectance_percent": 36}, "interband_ε2": {"0.5 eV": 8.4, "0.75 eV": 21, "1 eV": 9.2, "1.25 eV": 17, "1.5 eV": 10, "2 eV": 13, "3 eV": 11, "5 eV": 7.2}, "colour_CIELAB": {"L*": 68, "a*": 5, "b*": 0, "C*": 5}, "sunlight_absorbed_by_an_opaque_piece_percent": 59, "daylight_through_a_10_nm_film_percent": 38, "width_of_hyperbolic_range_eV": 0.04, "absorption_of_a_small_sphere_in_water_um2_per_um3": {"400 to 700 nm": 12, "700 to 1350 nm": 4.9}, "mean_interband_ε2_from_800_to_2500_nm": 14}, "structure": {"cell": {"a": 13.328, "b": 3.6, "c": 5.78, "beta": 113.37}, "sites": [["Ti", "2a", 0, 0, 0], ["Ir", "2d", 0, 0.5, 0.5], ["Se", "4i", 0.1236, 0, 0.4638], ["Se", "4i", 0.373, 0, 0.0415]], "relaxed_in": "r²SCAN+rVV10", "starting_structure": "a calculated one from the Alexandria database"}, "ground_state": {"method": "r²SCAN+rVV10", "program": "dft", "energy_above_hull_meV_per_atom": 85, "magnetic_order": "none"}, "notes_on_the_results": {"notes": ["The free electrons' plasma energy is 2.20 eV (2.9 along b, 2.0 at 40° from c and 1.4 at 17° from a). The plasmon is given for light polarised in the direction in which the crystal conducts best. That polarisation's ε₁ first rises through zero at 0.46 eV, but with an ε₂ of 18 that is too damped to count as a plasmon. The lowest zero that is sharp, or has little loss, is the plasmon at 21.10 eV.", "Up to 8 eV, the mean ε₂ of the transitions between bands has local peaks of 21 at 0.7 eV, 18 at 1.3 eV and 14 at 1.9 eV. For light polarised in the direction in which the crystal conducts best, the ε₂ of the transitions between bands is already over 1 at 0.3 eV, the lowest energy that is looked at, so no onset is given. A clear window, in which it stays under 1 just above the plasmon, is looked for only where the plasmon lies under 5 eV.", "At 633 nm, by axis, ε is 1.2 + 17i at 5° from c, 9.2 + 15i along b and 9.6 + 7.8i nearly perpendicular to the bc plane. Depending on the polarisation, the reflectance runs from 33 to 49%, a contrast of 16 points.", "Between 0.5 and 5 eV, a small sphere of it in water absorbs with its most prominent peak at 1.47 eV, where its cross-section for each volume is 6.3 μm² per μm³ and ε is 5.3 + 8.3i for the polarisation that absorbs most. By 5 eV that cross-section has risen further, to 60. The sphere's plasmon needs ε₁ near −3.5 and a small ε₂.", "From 4.39 eV to 7.31 eV, ε₁ is negative for one polarisation and positive for another, and that is the widest of several such stretches. But to count as hyperbolic it has to be larger in size than ε₂ in both, and no such range is 0.05 eV wide. Within that stretch it comes nearest at 5.76 eV, where ε is −2.7 + 6.5i at 8° from c and 3.2 + 7.9i nearly perpendicular to the bc plane."]}, "run_times": {"this_property": ["r²SCAN+rVV10 single point with independent-particle optics (6 atoms, 480 k-points, 240-point k-mesh for the optics, 94 bands, k·p interpolation between the k-points): 86 s on 4 vCPUs (Intel Xeon)."]}}